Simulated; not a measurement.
{"formula": "CdSnAs2", "space_group": "I-42d", "property": "the elastic constants, and the bulk, shear and Young's moduli", "method": {"name": "small strains, starting from the crystal as relaxed in revPBE", "program": "our DFT code", "run_in": "revPBE", "as_run": ["Our DFT code strained the relaxed crystal, in revPBE."], "in_general": "The cell is strained slightly along each independent direction, its atoms are relaxed, and the elastic constants are read from the stresses, in the ground state's own method and magnetic order. The moduli are Hill's means for a dense polycrystal at 0 K. They say how a perfect crystal gives at first, and nothing of when it yields or breaks. Our DFT code, VASP or ABINIT gives the forces and stresses, and our own scripts fit the constants to them. Outside our DFT code they also relax the atoms, and they correct VASP's stress for its cutoff."}, "notes": ["Our DFT code strained the relaxed crystal, in revPBE."], "structure": {"cell": {"a": 6.27, "c": 12.276}, "sites": [["Cd", "4a", 0, 0, 0], ["Sn", "4b", 0, 0, 0.5], ["As", "8d", 0.2542, 0.25, 0.125]], "relaxed_in": "revPBE", "starting_structure": "a calculated one from the Materials Project"}, "values": {"bulk_modulus_in_GPa": 43, "shear_modulus_in_GPa": 22, "Young's_modulus_in_GPa": 57}, "notes_on_the_results": {"notes": ["Elastic constants in GPa (atoms relaxed under strains of about 1%, x along a and y in the plane of a and b): C₁₁ = 63.3, C₁₂ = 33.4, C₁₃ = 33.9, C₃₃ = 61.9, C₄₄ = 30.0, C₆₆ = 29.1.", "A polycrystal, by Hill's mean: bulk modulus 43.4 GPa, shear modulus 22.3 GPa, Young's modulus 57.2 GPa, Poisson's ratio 0.28."]}, "run_times": {"this_calculation": ["Our DFT code, revPBE relaxation in a fixed cell for the elastic constants, 4 runs (8 atoms, 11×11×11 k-mesh, 5 steps): 58 s to 2.1 min each on 16 vCPUs (AMD EPYC), summing to 6.0 min."]}}